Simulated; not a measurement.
{"property": "adsorption energy", "adsorbate": "AlHMe2", "adsorbate_name": "hydridodimethylaluminium", "adsorbate_formula": "C2H7Al", "surface": "bare NiSi(010), in the setting Pnma, whose b is the shortest axis", "series": ["Adsorption of compounds of Al on bare NiSi(010), in the setting Pnma, whose b is the shortest axis, changing the ligands", "Adsorption of AlHMe2 on bare silicides and aluminides, changing the compound"], "definition": "The energy of the slab with one adsorbate, less those of the relaxed clean slab and the free adsorbate, so that a negative one means binding. It has no zero-point, thermal or spin–orbit term.", "method": "Plane-wave PAW DFT, with a dipole correction and Gaussian smearing of 0.2 eV, extrapolated to none. r²SCAN+rVV10 relaxed the slabs at a cutoff of 570 eV with a shifted 2×2 mesh, and their energies are single points with a shifted 3×3 mesh. rev-vdW-DF2 and vdW-DF2 each relaxed the lowest structure and its references again, with no search of its own (so a looser form may be lower in it) and with the slab scaled to its own lattice, at 510 eV (570 for vdW-DF2). The free adsorbate is in a box, at Γ with 0.01 eV of smearing, relaxed from a conformer that the learned potential OrbMol chose. The DFT code's cutoffs are the middle of a smooth edge, and its single points have its search for lower electronic states. The slab's runs have no spin.", "slab": "The slab was cut from the bulk crystal, with 5 atomic layers. The lowest 2 are held at the bulk's places. Its cell has 40 Ni and 40 Si, and one adsorbate on one side, which is 0.89 per nm².", "search": "The learned potential PET-MAD with D3 and another learned potential proposed poses from 240 starts and 48 further moves. DFT took a few steps in 13 trials, and went on to relax 6. The search was for the whole molecule, and didn't look for its reactions, whose products may lie much lower. Starts were put in contact, so a barrier may lie between the gas and a structure here.", "known_errors": "This sort of face wasn't checked against measurements. On others r²SCAN+rVV10 mostly bound small adsorbates too strongly, with mean errors of 23% for atoms, radicals and CO on bare metals, 31% for other molecules there and 41% on bare conducting compounds. Against the RPA on its own structures, on Cu, Ru, Mo and TiN, r²SCAN+rVV10 bound molecules more strongly by 0.42 eV on average (44%, in 38 cases), and atoms and radicals by 0.45 eV (12%, in 17). rev-vdW-DF2 did so by 21% and 13%. In 70 random cases, two searches that were at least as thorough as this one differed by over 0.05 eV in five (by up to 1.2 eV, or about 50%), and in a sixth only one of them found a minimum with the molecule whole. So a lower structure is missed in a few per cent or more. In 25 cases, 1.3 to 2 times the area moved the energy by 0.02 eV on average (1%), and 0.19 at most. On ten metallic faces two more held layers moved CO's and O's energies by 0.06 eV on average (2%), and by 0.13 at most.", "notes": ["This five-layer slab takes a (1×2) distortion of up to 0.5 Å, which is calculated and not a measured one, and an adsorbate can change it.", "The energies count from a single molecule, but its vapour can be largely dimers or larger clusters, from which it would bind less strongly.", "The energies here count from a higher, metastable form."], "doubts": ["Some of these results are doubtful; see the notes after them."], "adsorption_energy_eV": {"r²SCAN+rVV10": -2.2, "rev-vdW-DF2": -1.88, "vdW-DF2": null}, "why_null": {"vdW-DF2": "It didn't keep this form in that functional. It is split into C2H6Al (bonded to the surface's Si) and H (bonded to the surface's Si). Within the adsorbate 1 Al–H bond opened."}, "agreement": "The 2 functionals agree on the sign. They span 0.32 eV, or 15% of r²SCAN+rVV10's value.", "lower_product_from_another_start": {"about": "So in r²SCAN+rVV10 the whole adsorbate is at best metastable. The barrier to this wasn't calculated and may be high, and other products may lie lower.", "binding": "It is split into CH4Al (bonded to the surface's Ni and Si) and CH3 (bonded to the surface's Si). Within the adsorbate 1 Al–C bond opened.", "energy_from_the_same_zero_eV": {"r²SCAN+rVV10": -3.2, "rev-vdW-DF2": -2.8, "vdW-DF2": -1.79}}, "in_r²SCAN+rVV10": {"geometry": {"about": "A bond here is a distance within 0.4 Å of the sum of two covalent radii, or 0.3 Å with H.", "binding": "1 of its H is bonded to 1 Si of the surface; its Al is bonded to 1 Si of the surface.", "bonds_to_the_surface": {"adsorbate H (which had bonds to 1 Al) to surface Si": {"ang": [1.55], "bond_index_ICOBI": [0.64]}, "adsorbate Al (which had bonds to 2 C and 1 H) to surface Si": {"ang": [2.49], "bond_index_ICOBI": [0.76]}}, "height_of_its_lowest_Al_over_the_outermost_Ni_and_Si_ang": 2.3, "its_most_changed_bonds_free_and_adsorbed_ang": {"Al–H": [[1.591, 1.911]], "Al–C": [[1.948, 1.96], [1.948, 1.959]]}, "angles_free_and_adsorbed_deg": {"at its bonded Al": [[118.6, 119.0, 122.4], [95.8, 97.4, 125.9]]}, "largest_move_in_the_slab_but_for_H_ang": {"Si": 0.13}, "shortest_distance_to_its_periodic_images_ang": 6.71}, "parts_of_the_energy_eV": {"straining_the_slab": 0.11, "straining_the_adsorbate": 1.58, "joining_the_two_in_those_shapes": -3.89}, "rVV10's_term_within_the_whole_eV": -0.32, "bader_charges_e": {"net_on_the_adsorbate's_atoms": -0.04, "at_its_closest_bonds_before_and_after": {"adsorbate H (which had bonds to 1 Al)": [-0.77, -0.77], "adsorbate Al (which had bonds to 2 C and 1 H)": [2.32, 2.25], "surface Si": [0.28, 0.73]}}, "dipole_of_the_free_adsorbate_debye": 0.69, "work_function_clean_and_covered_eV": [4.81, 4.62], "structure": {"about": "In Å, from the slab's nearest atom, with z along the outward normal.", "cell_ang": [[10.179, 0.0, 0.0], [0.0, 11.095, 0.0], [0.0, 0.0, 28.0]], "adsorbate": ["Al 1.79 1.59 2.19", "H 0.37 0.58 1.39", "C 0.62 2.81 3.18", "H -0.05 3.37 2.53", "H 1.22 3.55 3.72", "H 0.01 2.29 3.92", "C 2.78 0.07 2.94", "H 3.82 0.32 3.15", "H 2.32 -0.28 3.88", "H 2.78 -0.78 2.25"], "nearest_atoms_of_the_slab": ["Si 0.00 0.00 0.00", "Si 2.54 2.61 0.05", "Ni 3.36 -1.49 -0.09", "Ni 0.84 4.12 -0.08", "Ni 0.97 1.61 -1.53", "Ni 0.85 -2.25 -0.21", "Ni -1.70 -1.50 -0.10", "Si 5.08 -0.08 -0.13", "Si 1.85 -0.59 -1.50", "Ni -1.58 1.02 -1.43", "Ni -1.67 4.84 -0.19", "Si -2.55 2.67 -0.09", "Si 2.65 -3.73 -0.11"]}}, "as_the_other_functionals_relaxed_it": {"rev-vdW-DF2": {"lattice_longer_by_percent": 0.9, "binding": "1 of its H is bonded to 1 Si of the surface; its Al is bonded to 1 Si of the surface. Within the slab 2 Ni–Si bonds formed.", "bond_from_its_H_to_Si_ang": 1.56, "clean_slab's_largest_move_from_r²SCAN+rVV10's_scaled_one_ang": 0.5}}, "orbital_levels_from_the_vacuum_eV": {"about": "An empty level within 1.2 eV of the vacuum is left out.", "r²SCAN+rVV10": {"free_adsorbate": {"highest_filled": -6.74, "lowest_empty": -1.21}}}, "notes_on_the_results": {"doubts": ["In rev-vdW-DF2 an atom of the slab far from the adsorbate moved by 0.4 Å, so that value may depend on the size of the cell, and compare two forms of the slab.", "It counts as whole, but has 1 Al–H bond stretched by over 18%, and so has gone part of the way to a reaction."]}, "runs_below": "They are those on the slab with its adsorbate, and any that ran out of memory. The references' had like inputs, and are left out with their warnings. The first steps were stopped after six on purpose, which the DFT code can call a failure.", "run_times": ["relaxations with a learned potential, and not DFT (90 atoms): 34 s on one shared H100.", "search for poses with the learned potential PET-MAD-S 1.6.0 and D3 (90 atoms): 1,617 s on 16 vCPUs (AMD EPYC).", "r²SCAN+rVV10 first steps from several poses in the DFT code, 4 runs (90 atoms): 618 to 1,197 s each on 8 vCPUs (AMD EPYC).", "r²SCAN+rVV10 relaxation, 6 runs (90 atoms): 210 to 1,011 s each on 8 vCPUs (AMD EPYC).", "run in the DFT code that needed more memory: 659 s on 8 vCPUs (AMD EPYC).", "r²SCAN+rVV10 single point (90 atoms): 490 s on 16 vCPUs (AMD EPYC).", "r²SCAN+rVV10 single point (90 atoms): 392 s on 8 vCPUs (AMD EPYC).", "rev-vdW-DF2 relaxation, 2 runs (90 atoms): 428 to 561 s each on 8 vCPUs (AMD EPYC).", "rev-vdW-DF2 single point, 2 runs (90 atoms): 134 to 149 s each on 8 vCPUs (AMD EPYC).", "vdW-DF2 relaxation, 2 runs (90 atoms): 579 to 662 s each on 8 vCPUs (AMD EPYC).", "vdW-DF2 single point, 2 runs (90 atoms): 118 to 126 s each on 8 vCPUs (AMD EPYC)."]}